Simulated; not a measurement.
{"formula": "Sc3TiSb4", "space_group": "Cmmm", "property": "relaxed structure and formation energy", "method": {"name": "r²SCAN", "program": "dft", "known_error": "On compounds other than oxides and halides in our tests, it missed measured formation enthalpies by 0.06 eV per atom and volumes by 1.6% on average. Its competing phases and elements may have used any of our builds. Put on one zero, their energies agreed within 0.13 meV per atom in nine of ten, but about one magnetic run in fifty ended in another state."}, "notes": ["A learned potential took the relaxation's first steps, and DFT finished it. No distortion of lower symmetry was looked for, except any that an order of spins or orbitals brings, so the crystal may be unstable against one.", "The values with spin–orbit coupling rest on a further run, with no atom moved and the spins started along c. All the others leave it out.", "The hull is built from a list of measured and predicted phases of these elements, in the same method. Most of those were relaxed by a learned potential and then loosely by DFT, which in a few left the potential's cell as it was.", "In our tests the cohesive energies of 22 transition metals missed by 0.4 eV per atom on average, and a compound carries its elements' errors in proportion.", "The states at the Fermi level are averaged over about 0.1 eV.", "A label such as Sc1 counts that element's sites, in the structure's order.", "Our list of phases has no other structure of this formula, so none was compared.", "r²SCAN can give a metal moments that are too large, or that the real one lacks, and can choose the wrong order."], "structure": {"cell": {"a": 8.232, "b": 11.623, "c": 4.102}, "sites": [["Sc", "2a", 0, 0, 0], ["Sc", "4f", 0.25, 0.25, 0.5], ["Ti", "2b", 0.5, 0, 0], ["Sb", "4h", 0.2583, 0, 0.5], ["Sb", "4i", 0, 0.2537, 0]], "relaxed_in": "r²SCAN", "before_relaxation": {"source": "a calculated one from the Alexandria database", "space_group": "Cmmm", "cell": {"a": 8.236, "b": 11.602, "c": 4.1}, "sites": [["Sc", "2a", 0, 0, 0], ["Sc", "4f", 0.25, 0.25, 0.5], ["Ti", "2b", 0.5, 0, 0], ["Sb", "4h", 0.2593, 0, 0.5], ["Sb", "4i", 0, 0.2548, 0]]}}, "values": {"formation_energy_eV_per_atom": -0.93, "energy_above_hull_meV_per_atom": 52, "cohesive_energy_eV_per_atom": 4.3, "band_gap_eV": 0.0, "states_at_fermi_level_per_eV_per_atom": 0.27, "unenhanced_sommerfeld_coefficient_mJ_per_K2_per_mol_of_atoms": 0.63, "density_g_per_cm3": 5.67, "volume_Å3_per_atom": 24.53, "magnetic_order": "antiferromagnetic", "kind_of_order_is_decided_in_this_method": true, "net_moment_μB_per_formula_unit": 0.0, "formation_energy_with_spin_orbit_eV_per_atom": -0.93, "band_gap_with_spin_orbit_eV": 0.0, "states_at_fermi_level_with_spin_orbit_per_eV_per_atom": 0.27, "dimensions_of_bonding": 3, "is_polar": false, "nearest_neighbours_Å": {"Ti–Sb": 2.86, "Sc–Sb": 2.91}, "neighbours": {"Sc1": "6 Sb at 2.95 Å [octahedron]", "Sc2": "6 Sb at 2.91 Å [octahedron]", "Ti": "6 Sb at 2.86 Å [octahedron]", "Sb1": "2 Ti at 2.86 Å and 4 Sc (2 at 2.91 and 2 at 2.95 Å)", "Sb2": "1 Ti at 2.86 Å and 5 Sc (4 at 2.91 and 1 at 2.95 Å)"}, "shortest_distances_of_other_pairs_Å": {"Sb–Sb": 3.98}, "lowest_mixture_of_other_formulas": [{"formula": "ScSb", "space_group": "Fm-3m", "share_of_atoms": 0.75, "formation_energy_eV_per_atom": -1.121, "structure_is_from": "the Materials Project"}, {"formula": "TiSb", "space_group": "P6_3/mmc", "share_of_atoms": 0.25, "formation_energy_eV_per_atom": -0.567, "structure_is_from": "the Materials Project"}], "energy_above_that_mixture_meV_per_atom": 52}, "notes_on_the_results": {"notes": ["The formation energy is relative to hcp Sc (ferromagnetic in r²SCAN, unlike the real metal; the moments lower that metal by about 40 meV per Sc atom), ω-Ti (lower in r²SCAN than its usual form) and rhombohedral Sb.", "Its electrons could fill whole bands, but these overlap the next by at least 1.08 eV."]}, "run_times": {"relaxation_and_ground_state": ["The learned potential PET-MAD, first guess at the structure, which DFT may not use (8 atoms): 12 s on 4 vCPUs (AMD EPYC).", "r²SCAN single point, 7 runs (8 atoms): from 12 s (54 k-points, spin-polarised) to 27 s (216 k-points, spin-polarised, light settings) on 4 vCPUs (AMD EPYC), summing to 2.3 min.", "r²SCAN single point, 7 runs (spin-polarised): from 13 s (16 atoms, 90 k-points, light settings) to 41 s (16 atoms, 216 k-points) on 16 vCPUs (AMD EPYC), summing to 2.6 min.", "r²SCAN relaxation, 3 runs (spin-polarised, 4 steps): from 9 s (8 atoms, 224 k-points) to 53 s (16 atoms, 120 k-points) on 16 vCPUs (AMD EPYC), summing to 77 s.", "r²SCAN single point (16 atoms, 108 k-points, spin-polarised, light settings): 69 s on 16 vCPUs (AMD EPYC).", "r²SCAN single point with band energies (16 atoms, 216 k-points, bands at 154 k-points, spin-polarised): 80 s on 16 vCPUs (AMD EPYC).", "r²SCAN single point with density of states (16 atoms, 48 k-points, 384-point k-mesh for the density of states, spin-polarised): 44 s on 16 vCPUs (AMD EPYC).", "r²SCAN+SOC single point with density of states (16 atoms, 48 k-points, 384-point k-mesh for the density of states): 2.0 min on 16 vCPUs (AMD EPYC).", "Together these used 2.6 vCPU-hours."]}}